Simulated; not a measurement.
{"formula": "Hf5Al3N", "space_group": "P6_3/mcm", "property": "dilute substitutional solute", "of": {"solute": "Cu"}, "method": {"name": "r²SCAN supercell, relaxed in a fixed cell and corrected for its strain", "program": "dft", "known_error": "In pure non-magnetic metals, plain r²SCAN missed 22 measured heats of solution by 0.13 eV on average and up to 0.5, 32 changes of volume by 0.6 Å³ and up to 3.8, with transition metals' the worst, and 18 bindings with a vacancy by 0.07 eV and up to 0.2, and all three heats at saturation were 0.3 to 0.7 eV too high; no compound was checked."}, "notes": ["One atom of Cu took the place of one of Al or Hf or N in a supercell of 54 atoms that repeats every 9.8 Å, and the atoms were relaxed in the fixed cell. Each of four unlike sites was calculated.", "An element's sites are numbered in the order in which the structure lists them.", "The values leave out spin–orbit coupling."], "caution": "Some of these results are doubtful; see the notes after them.", "values": {"replaces": "Al", "heat_of_solution_from_its_element_eV": 0.26, "chemical_potential_of_the_replaced_atom_for_that_heat_from_its_element_eV": -0.67, "heat_of_solution_at_saturation_eV": 0.7, "change_of_volume_Å3_per_solute_atom": -3.9}, "structure": {"cell": {"a": 8.053, "c": 5.651}, "sites": [["Hf", "4d", "1/3", "2/3", 0], ["Hf", "6g", 0.225, 0, 0.25], ["Al", "6g", 0.5962, 0, 0.25], ["N", "2b", 0, 0, 0]], "relaxed_in": "r²SCAN", "starting_structure": "a calculated one from the Materials Project"}, "ground_state": {"method": "r²SCAN", "program": "dft", "energy_above_hull_meV_per_atom": 50, "magnetic_order": "none"}, "notes_on_the_results": {"notes": ["Its heat of solution on Al is 0.26 eV, counted from fcc Cu (space group Fm-3m). By these energies the host lies above a mixture of other phases, and so can't grow in equilibrium. The conditions that those would set stand in for its growth, with a chemical potential, counted from the element at 0 K, of −0.67 eV for Al. The heat would be 0.29 eV on Hf1, 1.00 eV on N and 2.75 eV on Hf2. At saturation the heat on Al is 0.70 eV, with chemical potentials, counted from the elements at 0 K, of −0.45 eV for Cu and −0.67 eV for Al, in equilibrium with solid Hf₆Al₇ from Alexandria, solid Hf₄Al₃ from the Materials Project and solid Hf₂CuAl₃ from the Materials Project. That heat depends on how stable solid Hf₆Al₇ really is, for which only a predicted structure was used. The higher the heat at saturation, the less dissolves. The host lies 50 meV per atom above its competing phases of other formulas, and is taken as level with them for the chemical potentials, which is a convention: setting them by the host and some of those phases could move a heat by many times that much.", "With the Cu on Al, relaxing moves the nearest atoms: 9 Hf by between 0.25 Å inwards and 0.06 Å outwards; 2 Al by between 0.21 Å inwards and 0.19 Å outwards. The Cu ends 0.25 Å off the site, and as nearest neighbours has 9 Hf at 2.73 to 3.36 Å, 2 Al at 2.83 to 3.66 Å and 2 N at 3.40 to 3.60 Å. By the cell's stress and the host's bulk modulus, each atom of Cu would shrink the crystal by 3.9 Å³, or 22% of a mean atom's volume. The Cu has next to no moment.", "On Hf1 the Cu would change the volume by −10.0 Å³, and has 6 Al at 2.70 Å and 2 Hf at 2.78 Å. On N it would change the volume by +13.6 Å³, ends 0.54 Å off the site, and has 6 Hf at 2.39 to 2.84 Å and 1 Al at 2.80 Å. On Hf2 it would change the volume by −0.5 Å³, ends 0.68 Å off the site, and has 4 Al at 2.46 to 2.83 Å and 1 N at 2.86 Å.", "No site between the atoms was calculated. Each cell was relaxed again after the Cu had been pushed 0.3 Å off its place, so that no symmetry could hold it. That lowered the cell's energy by 0.11 eV for the lone Cu on N, and the results above are for that form. A lower form may still have been missed. Zero-point motion and the entropy of vibrations are left out."]}, "run_times": {"this_property": ["Choice of a supercell: 2 s on 16 vCPUs (AMD EPYC).", "r²SCAN single point (18 atoms, 525 k-points): 2.4 min on 16 vCPUs (AMD EPYC).", "r²SCAN single point, 18 runs: from 34 s (54 atoms, 3×3×3 k-mesh, spin-polarised) to 8.0 min (54 atoms, 175 k-points) on 16 vCPUs, summing to 67 min.", "r²SCAN relaxation in a fixed cell, 14 runs (54 atoms, 3×3×3 k-mesh): from 29 s (5 steps) to 2.9 min (8 steps) on 16 vCPUs (AMD EPYC), summing to 24 min.", "Together these used 25 vCPU-hours.", "Its runs, timed or not, include those on the perfect crystal, but not any shared ones behind its elements' energies and its competing phases."]}}